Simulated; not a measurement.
{"formula": "K6InTe4Cl", "space_group": "P6_3mc", "property": "relaxed structure and formation energy", "method": {"name": "r²SCAN+rVV10", "program": "dft"}, "notes": ["A learned potential took the relaxation's first steps, and DFT finished it. No distortion of lower symmetry was looked for, except any that an order of spins or orbitals brings, so the crystal may be unstable against one.", "The values with spin–orbit coupling rest on a further run, with no atom moved. All the others leave it out.", "The hull is built from a list of measured and predicted phases of these elements, in the same method. Most of those were relaxed by a learned potential and then loosely by DFT, which in a few left the potential's cell as it was.", "A label such as K1 counts that element's sites, in the structure's order.", "The formation energy is relative to bcc K, fcc In, trigonal Te and Cl₂ molecules.", "Our list of phases has no other structure of this formula, so none was compared.", "The gap in r²SCAN+rVV10 is typically 20 to 30% too narrow, by our tests.", "With spin–orbit coupling a gap in r²SCAN+rVV10 is usually too narrow, so it needn't be nearer the real one than the gap without."], "caution": "Some of these results are doubtful; see the notes after them.", "values": {"formation_energy_eV_per_atom": -1.341, "energy_above_hull_meV_per_atom": 0, "cohesive_energy_eV_per_atom": 2.97, "band_gap_eV": 2.53, "gap_is_direct": true, "least_direct_gap_eV": 2.53, "density_g_per_cm3": 3.39, "volume_Å3_per_atom": 36.5, "magnetic_order": "none", "formation_energy_with_spin_orbit_eV_per_atom": -1.337, "band_gap_with_spin_orbit_eV": 2.36, "least_direct_gap_with_spin_orbit_eV": 2.36, "dimensions_of_bonding": 3, "is_polar": true, "nearest_neighbours_Å": {"In–Te": 2.78, "K–Cl": 3.1, "K–Te": 3.45}, "neighbours": {"K1": "2 Cl at 3.10 and 3.17 Å and 4 Te (2 at 3.45, 1 at 3.66 and 1 at 4.10 Å) [1 more Te at 4.77 Å]", "K2": "6 Te at 3.53 to 4.10 Å, 1 In at 3.76 Å and 2 K at 4.03 Å [KTe₆ octahedron, uneven bonds, angles 70 to 103°]", "In": "4 Te (3 at 2.78 and 1 at 2.80 Å) [InTe₄ tetrahedron]", "Te1": "1 In at 2.80 Å and 9 K (3 at 3.55 and 6 at 4.10 Å)", "Te2": "1 In at 2.78 Å and 7 K at 3.45 to 3.71 Å", "Cl": "6 K (3 at 3.10 and 3 at 3.17 Å)"}, "lowest_mixture_of_other_formulas": [{"formula": "K5InTe4", "space_group": "Pbcn", "share_of_atoms": 0.833, "formation_energy_eV_per_atom": -1.107, "structure_is_by_analogy": true}, {"formula": "KCl", "space_group": "Fm-3m", "share_of_atoms": 0.167, "formation_energy_eV_per_atom": -2.288, "structure_is_from": "the Materials Project"}], "energy_above_that_mixture_meV_per_atom": -37}, "measured": ["Measured at 298 K: a = 11.288 Å and c = 8.013 Å (Sportouch et al., Acta Crystallographica C, 1994; COD 2010275). The relaxed volume is 0.9% smaller. In the measured cell, the relaxed fractional coordinates put every atom within 0.05 Å of its measured place.", "Measured: volume 36.84 Å³/atom (298 K, diffraction)."], "structure": {"cell": {"a": 11.31, "c": 7.908}, "sites": [["K", "6c", 0.1244, 0.8756, 0], ["K", "6c", 0.4805, 0.5195, 0.2989], ["In", "2b", "1/3", "2/3", 0.6824], ["Te", "2b", "1/3", "2/3", 0.0361], ["Te", "6c", 0.1979, 0.8021, 0.5752], ["Cl", "2a", 0, 0, 0.2571]], "relaxed_in": "r²SCAN+rVV10", "before_relaxation": {"source": "a measured one from the Crystallography Open Database", "space_group": "P6_3mc", "cell": {"a": 11.288, "c": 8.013}, "sites": [["K", "6c", 0.1245, 0.8755, 0], ["K", "6c", 0.4791, 0.5209, 0.3004], ["In", "2b", "1/3", "2/3", 0.6864], ["Te", "2b", "1/3", "2/3", 0.0319], ["Te", "6c", 0.1995, 0.8005, 0.5799], ["Cl", "2a", 0, 0, 0.2582]]}}, "notes_on_the_results": {"notes": ["The relaxed crystal is itself among the listed phases, one from the Materials Project, and the Materials Project or the COD lists a sample in its space group.", "No moments survive from a start with parallel spins.", "The band gap is direct, at Γ.", "Its band edges weren't searched for again with spin–orbit coupling, so its gap with that may be too wide."], "on_the_method": {"known_error": "On compounds with a large volume per atom in our tests, it missed measured formation enthalpies by 0.06 eV per atom and volumes by 1.7% on average. Its competing phases and elements may have used any of our builds. Put on one zero, their energies agreed within 0.13 meV per atom in nine of ten, but about one magnetic run in fifty ended in another state."}}, "run_times": {"relaxation_and_ground_state": ["r²SCAN+rVV10 single point, 2 runs (24 atoms, 12 k-points): 25 s and 42 s (spin-polarised) on 4 vCPUs (AMD EPYC).", "r²SCAN+rVV10 relaxation, 2 runs (24 atoms): 22 s (12 k-points, 7 steps) and 26 s (80 k-points, 2 steps) on 16 vCPUs (AMD EPYC).", "r²SCAN+rVV10 single point with band energies (24 atoms, 12 k-points, bands at 24 k-points): 18 s on 16 vCPUs (AMD EPYC).", "r²SCAN+rVV10 single point with band energies (24 atoms, 12 k-points, bands at 3 k-points): 23 s on 4 vCPUs (AMD EPYC).", "r²SCAN+rVV10+SOC single point with band energies (24 atoms, 12 k-points, bands at 7 k-points): 28 s on 16 vCPUs (AMD EPYC).", "Together these used 31 vCPU-minutes."]}}